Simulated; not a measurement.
{"formula": "Na2ErSbTe4", "space_group": "P2/m", "property": "effective masses", "method": {"name": "r²SCAN+rVV10 without spin–orbit coupling or phonons, as the bare bands' conductivity masses, averaged over each edge's carriers at 300 K", "program": "Our DFT code and BoltzTraP2 26.3.1", "known_error": "We have no test with 4f electrons in the core, and in our tests against HSE06 with spin–orbit coupling, r²SCAN's mean masses were 8% off for the electrons of 12 semiconductors and 13% off for the holes of nine, which were mostly too light."}, "notes": ["A carrier's mass is the harmonic mean over directions.", "The distance to the next band is the least at one k-point, among the states within 0.1 eV of the edge.", "Spin–orbit coupling on its heavy atoms can change the masses markedly.", "Real 4f levels, which are left out, can lie within the gap, and then take the place of a band edge.", "Coordinates of k are in the reciprocal axes of the conventional cell.", "The remaining notes are on the crystal's structure and ground state.", "Er is calculated as trivalent, with its 4f electrons held in the core, so their moment and levels are left out. Its PAW file is pslibrary's, regenerated with an added f projector that was set by agreement with VASP.", "The gap in r²SCAN+rVV10 is typically 20 to 30% too narrow, by our tests.", "The ground state's values with spin–orbit coupling are our DFT code's without it, plus the changes that VASP finds in r²SCAN, since our DFT code can't add it with our PAW files that hold 4f electrons in the core."], "values": {"electron_mass_mₑ": 0.23, "electron_masses_by_direction_mₑ": {"along b": 0.14, "at 3° from a": 0.28, "at 3° from the normal to the ab plane": 0.45}, "electron_density_of_states_mass_mₑ": 0.28, "effective_density_of_conduction_states_at_300_K_per_cm3": 3.7e+18, "conduction_bottom_at": "zone-boundary point k = (0.5, 0, 0)", "distance_to_the_next_conduction_band_eV": 0.77, "hole_mass_mₑ": 0.35, "hole_masses_by_direction_mₑ": {"at 10° from a": 0.16, "at 10° from the normal to the ab plane": 0.78, "along b": 0.84}, "hole_density_of_states_mass_mₑ": 0.46, "effective_density_of_valence_states_at_300_K_per_cm3": 7.9e+18, "valence_top_at": "zone-boundary point k = (0, 0.5, 0)", "distance_to_the_next_valence_band_eV": 0.84}, "structure": {"cell": {"a": 7.617, "b": 4.37, "c": 7.831, "beta": 108.68}, "sites": [["Na", "1a", 0, 0, 0], ["Na", "1e", 0.5, 0.5, 0], ["Er", "1f", 0, 0.5, 0.5], ["Sb", "1g", 0.5, 0, 0.5], ["Te", "2m", 0.2433, 0, 0.7319], ["Te", "2n", 0.254, 0.5, 0.2667]], "relaxed_in": "r²SCAN+rVV10", "starting_structure": "a calculated one from the Alexandria database"}, "ground_state": {"method": "r²SCAN+rVV10", "program": "our DFT code", "energy_above_hull_meV_per_atom": 4, "magnetic_order_without_4f_moments": "none"}, "run_times": {"this_property": ["Our DFT code, r²SCAN+rVV10 single point with band energies, 5 runs (8 atoms, 36 k-points): from 9 s (bands at 72 k-points) to 15 s (bands at 320 k-points) on 16 vCPUs (Intel Xeon), summing to 61 s.", "BoltzTraP2, band interpolation and Boltzmann transport (8 atoms, 3 bands, 588 irreducible k-points): 9 s on 4 vCPUs (Intel Xeon).", "Together these used 17 vCPU-minutes."]}}